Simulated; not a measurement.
{"material": "amorphous Hf₆₄Sc₃₆ oxide", "nominal_atomic_percent": {"Hf": 22.7, "O": 64.54, "Sc": 12.77}, "how_its_cells_were_made": "The learned potential PET-MAD-S 1.6 cooled 6 melts of about 100 atoms (starting temperature 3900 to 4500 K) at 93 to 780 K/ps, with its pressure corrected to DFT's, to 45% of their starting temperature, and then to 300 K in a few ps. VASP, in r²SCAN+rVV10 without spin, then relaxed each glass's atoms and volume at 0 K. Springs kept the hot anions from pairing. So fast a quench leaves more disorder than a real glass has, and the composition may really crystallise or unmix.", "cell": "Number 4 of 6. One cell's values scatter about the glass's.", "atoms_in_the_cell": {"Hf": 23, "O": 64, "Sc": 12}, "structure": {"method": "A learned potential's quench, last relaxed in r²SCAN+rVV10 by our DFT code.", "cubic_cell_side_angstrom": 10.69, "positions_angstrom": {"Hf": [[8.29, 5.89, 4.69], [7.21, 0.83, 2.88], [6.24, 6.43, 2.21], [1.98, 1.82, 1.3], [6.13, 3.53, 4.7], [0.1, 4.79, 1.14], [1.09, 10.04, 3.38], [10.5, 7.25, 8.25], [4.2, 9.62, 0.94], [9.61, 10.22, 8.37], [5.98, 0.36, 8.23], [7.02, 8.38, 10.1], [4.22, 8.11, 8.21], [2.49, 0.16, 9.12], [8.18, 5.38, 9.29], [9.01, 9.52, 5.09], [1.54, 7.65, 0.47], [3.09, 4.62, 2.66], [8.48, 2.23, 6.31], [10.04, 2.6, 3.41], [2.34, 4.76, 9.27], [9.34, 8.23, 2.11], [5.92, 8.61, 5.32]], "O": [[5.71, 1.68, 4.12], [8.77, 0.25, 6.64], [9.24, 1.04, 9.75], [2.49, 6.07, 4.19], [3.04, 8.1, 1.88], [10.39, 6.77, 1.23], [1.28, 3.42, 10.65], [2.74, 10.68, 2.24], [1.14, 6.31, 6.95], [1.97, 8.79, 4.79], [3.52, 0.92, 0.07], [8.68, 7.34, 9.34], [5.51, 4.36, 6.39], [4.51, 9.55, 4.23], [10.32, 8.26, 3.95], [7.81, 7.68, 5.56], [4.06, 1.2, 8.17], [3.44, 4.46, 7.63], [1.24, 3.54, 2.54], [6.54, 1.93, 7.0], [8.45, 9.27, 0.63], [9.3, 3.04, 7.87], [6.29, 1.68, 9.78], [0.77, 0.69, 7.94], [6.85, 4.93, 3.49], [4.67, 5.36, 1.56], [5.93, 7.11, 8.88], [3.64, 2.67, 2.11], [9.3, 5.7, 7.64], [2.69, 9.12, 10.24], [5.5, 9.44, 7.09], [2.72, 9.44, 7.65], [10.67, 0.02, 4.92], [10.24, 8.76, 6.82], [1.09, 3.72, 8.08], [10.36, 2.85, 5.36], [0.83, 6.2, 9.7], [5.73, 8.2, 1.13], [8.05, 7.05, 2.96], [7.63, 9.83, 8.77], [7.1, 10.08, 4.6], [2.01, 5.71, 1.24], [4.3, 7.29, 6.36], [2.39, 0.74, 4.74], [7.94, 4.18, 5.7], [10.2, 5.63, 4.92], [5.16, 9.57, 9.68], [4.08, 3.8, 10.02], [6.52, 4.33, 9.14], [8.19, 2.07, 4.19], [3.44, 6.58, 9.48], [0.09, 8.94, 9.45], [0.99, 0.86, 10.48], [9.49, 4.28, 2.57], [0.49, 9.19, 1.55], [4.23, 4.16, 4.26], [8.92, 10.11, 3.0], [0.44, 1.1, 2.43], [6.64, 2.63, 1.59], [7.1, 6.15, 0.32], [9.31, 4.1, 10.42], [5.38, 7.13, 3.93], [8.83, 1.57, 1.63], [5.46, 0.27, 1.87]], "Sc": [[9.95, 0.12, 0.81], [1.58, 10.43, 6.2], [7.91, 2.48, 0.06], [0.89, 7.04, 5.12], [10.55, 4.43, 6.67], [5.18, 5.61, 10.17], [5.06, 3.25, 8.05], [3.85, 5.35, 5.92], [3.5, 7.86, 3.79], [0.07, 2.43, 9.16], [4.04, 0.74, 3.68], [5.0, 2.25, 0.6]]}}, "density": {"method": "The volume that VASP's r²SCAN+rVV10 gave after the learned potential's quench.", "known_error": "It was 4% from the measured density (root mean square) in 45 oxide glasses and dense films.", "g_per_cm3": 7.7}, "thermal_conductivity": {"method": "Calculated by the harmonic theory of Allen and Feldman, in r²SCAN+rVV10 without spin, by our plane-wave PAW DFT code. That relaxed the cell's atoms again at its volume, to 0.003 eV/Å, and found its force constants by perturbation theory, at 500 eV and Γ. They were interpolated to 4×4×4 wavevectors, with the long-ranged forces of the Born charges. A mode's diffusivity sums its couplings to the others by the heat flux, and we gave that sum's delta function a Gaussian's standard deviation of 1.2 meV, which is four spacings of the lower half of the modes. The modes have Bose–Einstein statistics, and the structure is frozen at every temperature. Anharmonicity, the long free paths of sound waves, any electrons' heat and a film's interfaces are left out.", "known_error": "It usually reads low, and it failed its check on films. For about 55 bulk oxide glasses at room temperature, it gave a median 0.8 of the measured value, and 0.65 to 1.1 for eight in ten. About a quarter of those were measured as diffusivities, which we multiplied by our own heat capacities. For 19 oxide and nitride films the median was 0.8 too, but that range was 0.5 to 1.6, and it predicted the changes between one laboratory's films no better than assuming none. In–Zn and In–Ga–Zn oxides read 0.45 to 0.75, and no oxide of Hf or Zr could be checked. Other temperatures are nearly unchecked, and the cold values can be much lower still, as Si₃N₄'s was at 100 K.", "at_300_k_w_per_m_k": 0.878, "along_x_y_and_z_at_300_k_w_per_m_k": [0.921, 0.848, 0.864], "by_temperature_w_per_m_k": {"100 K": 0.418, "150 K": 0.59, "200 K": 0.719, "250 K": 0.812, "300 K": 0.878, "400 K": 0.959, "500 K": 1.0, "600 K": 1.03}}, "dielectric_response": {"method": "Perturbation theory in r²SCAN+rVV10 by our DFT code, on a shifted 2×2×2 mesh, with the ions' part from the harmonic modes at Γ. One soft mode can dominate that part in a cell.", "known_error": "These weren't themselves checked against measurements. In 356 oxide cells both constants were a median 2% above those of a method in VASP, whose static constant erred by about 25% against measured oxides. That one was 1.6 to 1.8 times too high for five of nine films with much La or Zr, and only 0.4 to 0.6 of the four highest measured constants, those of Nb₂O₅, SrTa₂O₆, LaLuO₃ and a bismuth borate.", "electronic_dielectric_constant": 4.32, "static_dielectric_constant": 18.6, "mean_born_charges_e": {"Hf": 5.0, "O": -2.49, "Sc": 3.7}}, "notes_on_the_results": {"remarks": ["2 of the 6 melts showed Bragg peaks at first, and ended amorphous only when cooled again, faster."]}, "run_times": ["r²SCAN+rVV10 relaxation, perturbation theory with a field and Allen–Feldman sums in our DFT code (99 atoms): 727 s on 16 vCPUs (AMD EPYC)."]}